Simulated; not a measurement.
{"formula": "Yb2LuBiO6", "space_group": "P2_1/c", "property": "Bader charges", "method": {"name": "r²SCAN, with Bader's analysis of the density", "program": "our DFT code", "known_error": "In our tests on over 100 crystals, our DFT code's and VASP's mean charges of an element differed by 0.01 e in the median, and by about 0.3 e at most, in perchlorates, where our DFT code's match a calculation with all the electrons."}, "notes": ["A Bader charge is not an oxidation state: in a salt it's usually smaller, and in an alloy it also counts how the atoms share the space.", "Our own script averages the atoms' charges, and gives any maximum of the density on a bond between two like atoms of a non-metal or metalloid to those atoms.", "The values leave out spin–orbit coupling.", "The remaining notes are on the crystal's structure and ground state.", "r²SCAN binds trivalent Yb too weakly, by about 0.6 eV for each Yb atom beyond its usual error, and divalent YbCl₂ by 0.4, in our tests against measurement. It also puts Yb's filled 4f levels too high, which narrows the gap of a compound of divalent Yb or closes it.", "Beside the open 4f shell of trivalent Ce, Eu or Yb, the gap in r²SCAN usually opens at the 4f levels, and was 4 to 8 times too narrow in our tests on five oxides.", "r²SCAN can choose the wrong magnetic order, or give one to a crystal that really has none."], "caution": "The crystal's structure or ground state is in some doubt; see the notes after the results.", "structure": {"cell": {"a": 5.681, "b": 5.967, "c": 10.039, "beta": 123.68}, "sites": [["Yb", "4e", 0.2832, 0.0464, 0.7793], ["Lu", "2a", 0, 0, 0], ["Bi", "2d", 0.5, 0, 0.5], ["O", "4e", 0.0839, 0.1065, 0.2357], ["O", "4e", 0.296, 0.703, 0.1145], ["O", "4e", 0.3718, 0.1576, 0.0369]], "relaxed_in": "r²SCAN", "starting_structure": "a guess, made by putting other elements into another crystal's structure, and relaxing or resizing it with learned potentials"}, "values": {"mean_charges_e": {"Yb": 2.1, "Lu": 2.18, "Bi": 1.91, "O": -1.38}, "mean_basin_volumes_Å3": {"Yb": 13.1, "Lu": 11.7, "Bi": 17.8, "O": 14.3}}, "ground_state": {"method": "r²SCAN", "program": "our DFT code", "energy_above_hull_meV_per_atom": 155, "magnetic_order": "antiferromagnetic", "kind_of_order_is_decided_in_this_method": false}, "notes_on_the_results": {"notes": ["The remaining notes are on the crystal's structure and ground state.", "The magnetic order is undecided, since the lowest states are too close to rank with confidence."]}, "run_times": {"this_property": ["Our DFT code, r²SCAN single point with Bader charges (20 atoms, 140 k-points, spin-polarised): 3.4 min on 16 vCPUs (AMD EPYC)."]}}